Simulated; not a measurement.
{"formula": "Pd12GaSb3", "space_group": "P4/mmm", "property": "Bader charges", "method": {"name": "r²SCAN, with Bader's analysis of the density", "program": "our DFT code", "known_error": "In our tests on over 100 crystals, our DFT code's and VASP's mean charges of an element differed by 0.01 e in the median, and by about 0.3 e at most, in perchlorates, where our DFT code's match a calculation with all the electrons."}, "notes": ["A Bader charge is not an oxidation state: in a salt it's usually smaller, and in an alloy it also counts how the atoms share the space.", "Our own script averages the atoms' charges, and gives any maximum of the density on a bond between two like atoms of a non-metal or metalloid to those atoms.", "Electrons between the atoms, as in an electride, count as an atom's unless the density has a maximum there.", "The values leave out spin–orbit coupling."], "structure": {"cell": {"a": 4, "c": 15.848}, "sites": [["Pd", "1a", 0, 0, 0], ["Pd", "1b", 0, 0, 0.5], ["Pd", "2g", 0, 0, 0.2481], ["Pd", "4i", 0, 0.5, 0.119], ["Pd", "4i", 0, 0.5, 0.3733], ["Ga", "1c", 0.5, 0.5, 0], ["Sb", "1d", 0.5, 0.5, 0.5], ["Sb", "2h", 0.5, 0.5, 0.2414]], "relaxed_in": "r²SCAN", "starting_structure": "a calculated one from the Alexandria database"}, "values": {"mean_charges_e": {"Pd": -0.22, "Ga": 0.65, "Sb": 0.65}, "mean_basin_volumes_Å3": {"Pd": 15.8, "Ga": 12.4, "Sb": 17.1}}, "ground_state": {"method": "r²SCAN", "program": "our DFT code", "energy_above_hull_meV_per_atom": 48, "magnetic_order": "none"}, "run_times": {"this_property": ["Our DFT code, r²SCAN single point with Bader charges (16 atoms, 864 k-points): 13 s on 16 vCPUs (AMD EPYC)."]}}